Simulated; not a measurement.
{"formula": "Li2SrGeTe4", "space_group": "I-42m", "property": "effective masses", "method": {"name": "r²SCAN+rVV10 without spin–orbit coupling or phonons, as the bare bands' conductivity masses, averaged over each edge's carriers at 300 K", "program": "The DFT code and BoltzTraP2 26.3.1"}, "notes": ["A carrier's mass is the harmonic mean over directions.", "The distance to the next band is the least at one k-point, among the states within 0.1 eV of the edge.", "Coordinates of k are in the reciprocal axes of the conventional cell.", "The remaining notes are on the crystal's structure and ground state.", "The ground state's two gaps alone don't show whether spin–orbit coupling has inverted the bands."], "caution": "Some of these results are doubtful; see the notes after them.", "structure": {"cell": {"a": 7.505, "c": 8.551}, "sites": [["Li", "4d", 0, 0.5, 0.25], ["Sr", "2a", 0, 0, 0], ["Ge", "2b", 0, 0, 0.5], ["Te", "8i", 0.2007, 0.2007, 0.3294]], "relaxed_in": "r²SCAN+rVV10", "starting_structure": "a calculated one, made by putting other elements into a structure from the Materials Project or the Crystallography Open Database and relaxing it with the learned potential PET-OMat"}, "values": {"electron_mass_mₑ": 0.3, "electron_masses_by_direction_mₑ": {"in the ab plane": 0.32, "along c": 0.28}, "electron_density_of_states_mass_mₑ": 0.3, "effective_density_of_conduction_states_at_300_K_per_cm3": 4.1e+18, "conduction_bottom_at": "zone-boundary point k = (0, 0, 1)", "distance_to_the_next_conduction_band_eV": 2.81, "hole_mass_mₑ": 0.51, "hole_masses_by_direction_mₑ": {"in the ab plane": 0.41, "along c": 1.1}, "hole_density_of_states_mass_mₑ": 0.54, "effective_density_of_valence_states_at_300_K_per_cm3": 9.9e+18, "valence_top_at": "zone-boundary point k = (0, 0, 1)", "distance_to_the_next_valence_band_eV": 0.46}, "ground_state": {"method": "r²SCAN+rVV10", "program": "dft", "energy_above_hull_meV_per_atom": 6, "magnetic_order": "none"}, "notes_on_the_results": {"notes": ["The gap of these bands, 0.32 eV, is well under HSE06's with spin–orbit coupling, 0.74, so a light band's mass is probably too light.", "The remaining notes are on the crystal's structure and ground state.", "In r²SCAN+rVV10, a gap as narrow as this crystal's is often half the real one, or less."], "on_the_method": {"known_error": "These bands' gap is far from HSE06's, which our tests don't cover, and a light band's mass can then be off by a factor of two or more."}}, "run_times": {"this_property": ["r²SCAN+rVV10 single point with band energies, 4 runs (8 atoms, 5×5×5 k-mesh): from 12 s (bands at 30 k-points) to 19 s (bands at 45 k-points) on 4 vCPUs (AMD EPYC), summing to 65 s.", "r²SCAN+rVV10 single point with band energies, 2 runs (8 atoms, 5×5×5 k-mesh, bands at 320 k-points): 12 to 20 s each on 16 vCPUs.", "BoltzTraP2, band interpolation and Boltzmann transport (8 atoms, 2 bands, 151 irreducible k-points): 7 s on 4 vCPUs (Intel Xeon).", "Together these used 13 vCPU-minutes."]}}